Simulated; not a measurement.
{"formula": "CoV2O6", "space_group": "P-1", "property": "surface energy and band edges", "of": {"face": "(0 1 0)", "termination": "O (out of 3 O), with 2 O (out of 3 O) at 0.35 Å and V at 0.74 Å beneath it as cut"}, "method": {"name": "r²SCAN+U (U = 2.3 eV on Co and 1 eV on V) on a slab, with HSE06 for the band edges that are marked so", "program": "dft", "known_error": "Magnets with a gap are untested, and on ten faces of other crystals ionisation energies were on average 0.8 eV too low in r²SCAN and 0.4 eV off in HSE06, and up to 1.7 and 1.1 too low. No slab in those tests had a U."}, "notes": ["The slab was started in the crystal's magnetic order, and no other was tried at the face.", "The moments are sizes, for each element's outermost atoms, however deep those lie. Each is within a sphere whose radius is about 0.4 of its atom's shortest bond, so a change in that bond at the face changes the value by that alone.", "The cut isn't flat, but goes round some atoms.", "The cut breaks 18.8 V–O (2.11 to 2.38 Å) bonds per nm², for the two new faces together.", "In the slab's middle, the orbitals that have a U started from the crystal's own filling. Near its faces they went on from a thinner slab's, which had started from that too. The free atoms were slightly shaken. The outer ions' other fillings weren't searched, and one may lie lower.", "The slab is bare and stoichiometric. A learned potential (PET-OMat) chose its cut and starting positions, from which r²SCAN+U relaxed it, with its middle held. A reconstruction may have been missed.", "The remaining notes are on the crystal's structure and ground state.", "In our tests on oxides, the gap in r²SCAN with a U missed measured ones by 0.5 eV on average, and was about as often too wide as too narrow.", "r²SCAN+U can choose the wrong magnetic order, or give one to a crystal that really has none."], "caution": "Some of these results are doubtful; see the notes after them.", "structure": {"cell": {"a": 4.799, "b": 7.198, "c": 8.866, "alpha": 102.11, "beta": 90.15, "gamma": 93.88}, "sites": [["Co", "1a", 0, 0, 0], ["Co", "2i", 0.0137, 0.0143, 0.6671], ["V", "2i", 0.1196, 0.5823, 0.7632], ["V", "2i", 0.4545, 0.7121, 0.1066], ["V", "2i", 0.4583, 0.7122, 0.4687], ["O", "2i", 0.1076, 0.8211, 0.8009], ["O", "2i", 0.172, 0.8446, 0.1405], ["O", "2i", 0.173, 0.8438, 0.48], ["O", "2i", 0.2029, 0.5237, 0.2536], ["O", "2i", 0.2981, 0.5252, 0.5858], ["O", "2i", 0.2976, 0.5273, 0.9224], ["O", "2i", 0.3412, 0.1686, 0.3936], ["O", "2i", 0.3443, 0.1676, 0.9897], ["O", "2i", 0.3654, 0.2171, 0.7011]], "relaxed_in": "r²SCAN+U (U = 2.3 eV on Co and 1 eV on V)", "starting_structure": "a measured one from the Crystallography Open Database", "slab": {"atoms": 81, "thickness_A": 21.1, "surface_cell": {"a": 4.8, "b": 8.87, "gamma": 89.8}}}, "values": {"surface_energy_J_per_m2": 0.51, "ionisation_energy_eV": 7.49, "electron_affinity_eV": 5.59, "ionisation_energy_hse06_eV": 7.93, "electron_affinity_hse06_eV": 5.27, "gap_at_face_eV": 1.9, "tensile_surface_stress_averaged_over_directions_N_per_m": -0.4, "outer_atoms_move_out_from_slab_middle_A": {"O": 0.0}, "moment_within_spheres_of_topmost_atoms_μB": {"Co": 2.5}, "their_moment_within_spheres_in_the_crystal_μB": {"Co": 2.58}}, "ground_state": {"method": "r²SCAN+U", "program": "dft", "energy_above_hull_meV_per_atom": 0, "magnetic_order": "ferromagnetic", "kind_of_order_is_decided_in_this_method": false}, "notes_on_the_results": {"notes": ["Relaxing moves O atoms by up to 1.4 Å, so the values are of a face that has rearranged, and may no longer end as it was cut.", "In HSE06 the crystal and the slab may have their open shells in different states, so its band edges are less sure.", "Another cut of this face gives 0.51 J/m².", "The remaining notes are on the crystal's structure and ground state.", "The magnetic order is undecided, since the lowest states are too close to rank with confidence."]}, "run_times": {"this_property": ["The learned potential PET-OMat, first guess at the structure, which DFT may not use (27 atoms): 13 s on 4 vCPUs (AMD EPYC).", "The learned potential PET-OMat, screening and relaxations of candidate slabs, 4 runs: from 2.9 min (at most 96 atoms, 1 face) to 10 min (at most 96 atoms, 12 faces) on 16 vCPUs (AMD EPYC), summing to 26 min.", "r²SCAN+U relaxation in a fixed cell, 11 runs (spin-polarised): from 64 s (27 atoms, 54 k-points, 7 steps) to 10 min (54 atoms, 8 k-points, cell with vacuum, 21 steps) on 16 vCPUs (AMD EPYC), summing to 46 min.", "r²SCAN+U single point, 15 runs (spin-polarised): from 18 s (27 atoms, 60 k-points) to 4.5 min (135 atoms, 9 k-points, cell with vacuum) on 16 vCPUs (AMD EPYC), summing to 23 min.", "r²SCAN+U single point with band energies, 5 runs (spin-polarised): from 13 s (27 atoms, 30 k-points, bands at 1 k-point) to 9.8 min (135 atoms, 9 k-points, bands at 20 k-points, cell with vacuum) on 16 vCPUs (AMD EPYC), summing to 28 min.", "HSE06 single point with band energies (27 atoms, 30 k-points, bands at 4 k-points, spin-polarised): 2.0 min on 16 vCPUs (AMD EPYC).", "HSE06 single point, 2 runs (54 atoms, 6 k-points, spin-polarised, cell with vacuum): 1.7 to 2.3 h each on 16 vCPUs (AMD EPYC).", "HSE06 single point, 2 runs (81 atoms, 4 k-points, spin-polarised, cell with vacuum): 4.3 to 7.1 h each on 32 vCPUs (AMD EPYC).", "HSE06 single point, with its SCF unconverged (81 atoms, 4 k-points, spin-polarised, cell with vacuum): 12 min on 32 vCPUs (AMD EPYC).", "Together these used 468 vCPU-hours.", "These runs were for 4 cuts of its faces together."]}}